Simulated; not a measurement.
{"material": "amorphous Nb₂O₅", "defect": "interstitial F", "method": "These results are calculated by density functional theory, in the hybrid HSE06 unless a key names another functional. The film is modelled by 6 periodic cells, with no surface, which were chosen from 8 for a low energy and a wide gap. First the learned potential PET-MAD-S 1.6 quenched them from the melt at about 60 K/ps, with springs to keep hot anions from pairing. r²SCAN then aged each by keeping whichever of over 100 local disturbances lowered it, and r²SCAN+rVV10 relaxed it to zero stress. Plain r²SCAN then relaxed its atoms once more. Each site is a random hollow of a cell. The film only relaxes about the defect, and isn't melted or annealed with it, so an impurity that was there during growth may be bonded otherwise. The search can move the defect by a bond or more, and to another place at each charge. Our plane-wave PAW DFT code relaxed each charge at fixed volume and spin, first in r²SCAN (500 eV) from distorted starts and from the neighbouring charges' structures, and then in HSE06 (450 eV) from the best of those, at Γ. Spin–orbit coupling and zero-point motion are left out. Charged cells have Kumagai and Oba's correction, and vertical levels that of Gake et al., both in our own code, with the film's dielectric constants from perturbation theory in r²SCAN, at Γ in one to three of its cells.", "known_error": "In our tests, mostly on vacancies, H and main-group guests in oxides and nitrides, a site's thermodynamic level in HSE06 moved by 0.05 eV in VASP at the same structures (root mean square), by 0.2 in a cell four times as large, and by 0.2 with 60% more starts, which moved a mean of six sites by 0.1. Most hardly moved, and a few by 1 eV or more. Those starts moved HSE06's vertical levels by 0.4 eV, and formation energies in both HSE06 and r²SCAN by 0.2, apart from two sites in Si₃N₄. Where we compared them, HSE06's gaps of such cells lay from about 1.5 eV under measured ones (SiO₂ and AlN) to about 1 over (Nb₂O₅), so whether a level near an edge is in a real film's gap isn't settled.", "check_against_measurements": "In HSE06, eleven vertical levels in amorphous oxides were 0.9 eV from measured absorption, photoemission and detrapping energies (root mean square), which misses our bar of 0.6, though an absorption also has the attraction that these leave out. The error in a change was 1.2 eV, against 2.1 for predicting none. HSE06's thermodynamic levels in two silicate glasses failed against redox potentials in melts: under 80% of pairs were in order, and changes were worse than predicting none. A melt compensates each charge and these cells don't, and the errors follow the defect's charge, by about 1 eV for each unit.", "warnings": ["Some of these results are doubtful; see the notes after them."], "definitions": "A level is the Fermi level at which two relaxed charges are equal in energy, whatever barrier lies between them. A vertical level keeps the atoms of its first charge, and has no attraction between electron and hole. Each method's edges are its own highest filled and lowest empty levels of the same cell with nothing added. They can be tail states, and they and the film's own traps can lie on the miscoordinated atoms that a fast quench leaves. U is the level at which a charge gains an electron less that at which it loses one. It is given only at sites where every carrier is on or beside the defect, so its mean needn't be the difference of the mean levels. A carrier counts as spread if under about half of it lies in a sphere of 15 atoms' volume. So small a cell can't hold a shallow, hydrogen-like state. A state with no unpaired electron is spin-restricted. Each method has its own state of each charge, which is the lowest that it found, except that one with a spread carrier has to be 0.7 eV lower to count, and one with a carrier trapped elsewhere 0.5 eV. Charges that weren't tried can be lower, as the film itself can trap further carriers. A bond is any contact within 0.45 Å of the covalent radii's sum that no third atom bridges at over 80°. Formation energies have the Fermi level at the method's own valence edge, and exchange atoms with F₂ molecules. They leave out what the glass itself gained, where undoing the defect shows a gain. An atom's spin or share is that in its Voronoi cell.", "charges_tried": ["0", "−1"], "site": "1 of 6", "place_angstrom": [10.8, 3.38, 1.45], "the_host_cells_atoms_by_number_of_bonds_in_r2scan": {"Nb": {"5": 5, "6": 20, "7": 5}, "O": {"2": 46, "3": 28, "4": 1}}, "structure_before_relaxing_made_from_the_r2scan_host": {"lattice_angstrom": [[11.512, -0.015, 0.574], [-0.01, 10.748, 0.64], [0.573, 0.649, 11.351]], "positions_angstrom": {"Nb1": [6.66, 9.51, 2.52], "Nb2": [5.42, 9.87, 7.7], "Nb3": [1.35, 2.4, 8.86], "Nb4": [9.35, 10.82, 0.12], "Nb5": [4.85, 7.41, 5.69], "Nb6": [8.28, 1.23, 5.79], "Nb7": [1.37, 9.52, 9.82], "Nb8": [2.93, 7.28, 12.13], "Nb9": [1.31, 6.14, 6.34], "Nb10": [6.07, 6.37, 10.17], "Nb11": [9.18, 4.32, 4.48], "Nb12": [0.21, 3.39, 5.44], "Nb13": [8.45, 7.42, 4.72], "Nb14": [11.64, 7.8, 3.93], "Nb15": [4.45, 2.54, 7.27], "Nb16": [4.84, 9.69, 11.32], "Nb17": [7.38, 2.85, 9.11], "Nb18": [4.88, 6.33, 2.7], "Nb19": [8.22, 8.67, 9.58], "Nb20": [0.41, 5.66, 10.1], "Nb21": [8.89, 1.68, 2.22], "Nb22": [4.58, 11.41, 5.07], "Nb23": [0.83, 11.32, 3.8], "Nb24": [3.16, 1.67, 0.41], "Nb25": [9.33, 5.88, 8.01], "Nb26": [3.36, 6.82, 8.75], "Nb27": [10.09, 7.29, 0.98], "Nb28": [10.92, 9.35, 7.28], "Nb29": [5.66, 3.29, 1.01], "Nb30": [5.6, 3.68, 4.57], "O31": [0.55, 2.57, 7.08], "O32": [9.12, 7.92, 11.44], "O33": [4.17, 7.73, 4.01], "O34": [11.04, 6.0, 12.29], "O35": [8.21, 5.82, 3.73], "O36": [5.47, 10.42, 3.51], "O37": [7.19, 9.56, 8.24], "O38": [9.99, 12.15, 1.37], "O39": [10.49, 0.82, -1.7], "O40": [3.96, 7.71, 1.37], "O41": [9.75, 2.8, 5.75], "O42": [4.13, 2.53, 5.24], "O43": [11.93, 7.79, 10.79], "O44": [4.77, 5.55, 8.98], "O45": [2.79, 2.76, 10.28], "O46": [1.93, 0.61, 9.08], "O47": [2.37, 6.08, 10.71], "O48": [7.7, 6.59, 9.14], "O49": [9.35, 10.58, 6.9], "O50": [2.84, 3.19, 7.82], "O51": [5.41, 2.15, 3.33], "O52": [1.75, 4.51, 5.46], "O53": [2.94, 11.13, 4.53], "O54": [3.98, 11.17, 11.95], "O55": [4.82, 10.13, 9.47], "O56": [0.87, 9.41, 3.04], "O57": [3.27, 6.6, 6.67], "O58": [9.48, 3.37, 2.92], "O59": [10.19, 8.12, 5.31], "O60": [9.85, 7.58, 2.89], "O61": [4.17, 11.39, 7.31], "O62": [8.54, 4.27, 8.42], "O63": [0.89, 2.18, 4.26], "O64": [4.3, 7.54, 10.4], "O65": [8.35, 1.92, 10.3], "O66": [7.4, 3.32, 4.95], "O67": [10.93, 4.8, 4.67], "O68": [11.14, 9.9, 11.85], "O69": [8.16, 10.55, 1.92], "O70": [0.44, 10.28, 5.51], "O71": [10.45, 5.92, 9.6], "O72": [6.74, 7.34, 5.71], "O73": [7.89, 1.93, 7.56], "O74": [4.99, 5.6, 4.65], "O75": [9.43, 8.01, 8.16], "O76": [6.58, 8.27, 10.51], "O77": [-0.81, 0.88, 2.57], "O78": [0.7, 6.99, 1.65], "O79": [1.66, 5.92, 8.36], "O80": [6.46, 0.56, 5.78], "O81": [6.72, 4.38, 10.44], "O82": [8.93, 10.21, 10.26], "O83": [5.55, 2.26, 8.82], "O84": [5.95, 6.1, 12.02], "O85": [4.77, 9.42, 5.85], "O86": [6.32, 7.53, 2.49], "O87": [0.52, 3.81, 9.87], "O88": [3.72, 3.36, 1.14], "O89": [3.06, 5.69, 2.24], "O90": [11.55, 9.89, 8.91], "O91": [4.96, 7.95, 7.81], "O92": [5.75, 4.5, 2.75], "O93": [1.84, 1.26, 1.68], "O94": [11.93, 7.75, 7.34], "O95": [2.58, 9.11, 11.28], "O96": [8.25, 1.01, 3.88], "O97": [8.87, 5.9, 6.17], "O98": [5.19, 1.59, 0.39], "O99": [5.5, 3.93, 6.63], "O100": [2.48, 8.59, 8.67], "O101": [11.13, 5.18, 7.26], "O102": [6.44, 10.24, 12.13], "O103": [7.82, 9.0, 4.05], "O104": [1.27, 6.96, 4.52], "O105": [7.43, 2.61, 1.48], "F106": [10.8, 3.38, 1.45]}}, "gap_in_hse06_ev": 4.23, "gap_in_r2scan_ev": 3.12, "levels": [{"charges": "0/−1", "above_valence_edge_in_hse06_ev": 0.99, "below_conduction_edge_in_hse06_ev": 3.24, "above_valence_edge_in_r2scan_ev": 0.26, "notes_on_hse06": ["Here the spin changes on the atoms beside the F, and hardly on the F itself."]}], "vertical_levels": [{"from_charge": "0", "to_charge": "−1", "above_valence_edge_in_hse06_ev": 2.73, "below_conduction_edge_in_hse06_ev": 1.51}], "states_in_hse06": [{"charge": "0", "unpaired_electrons": 1, "carriers": "on or beside the defect", "lowest_of_the_charges_tried_at_fermi_levels": "below 0.99 eV", "formation_energy_in_hse06_ev": -0.73, "formation_energy_in_r2scan_ev": -1.18, "bonds_of_the_added_F": "Nb at 2.05, Nb at 2.12 Å", "atoms_with_most_spin": [{"atom": "O39", "spin": 0.88, "from_the_added_atom_angstrom": 2.4, "bonds": "Nb at 2.09, Nb at 2.12 Å"}], "other_minima": [{"uncorrected_energy_over_this_in_hse06_ev": -0.3, "unpaired_electrons": 1, "carriers": "some trapped elsewhere in the film"}], "unpaired_electrons_tried_in_either_method": [1], "starts": {"HSE06": 2, "r²SCAN": 16}, "largest_force_ev_per_angstrom": 0.036, "relaxed_positions_of_atoms_that_moved_over_0.15_angstrom": {"Nb4": [9.03, 10.49, 0.36], "Nb6": [8.27, 1.31, 6.1], "Nb11": [9.12, 4.33, 4.62], "Nb17": [7.23, 2.82, 9.43], "Nb21": [8.87, 1.72, 2.45], "Nb25": [9.25, 5.75, 8.06], "Nb27": [9.92, 7.45, 0.91], "Nb29": [5.78, 3.41, 0.96], "O31": [0.39, 2.67, 7.24], "O32": [9.2, 7.71, 11.06], "O38": [7.91, 11.02, 2.03], "O39": [10.43, 0.71, -1.5], "O46": [1.76, 0.69, 9.2], "O48": [7.65, 6.63, 8.96], "O51": [5.58, 2.04, 3.47], "O54": [4.15, 11.17, 11.91], "O58": [9.36, 3.45, 2.99], "O60": [9.93, 7.42, 2.93], "O68": [11.28, 9.95, 11.78], "O69": [8.57, 8.9, 1.35], "O73": [7.88, 1.88, 7.78], "O81": [6.9, 4.57, 10.4], "O83": [5.56, 2.21, 8.66], "O88": [3.93, 3.04, 1.36], "O96": [8.29, 1.12, 4.01], "O98": [5.38, 1.85, -0.19], "O99": [5.36, 3.93, 6.59], "O105": [7.41, 2.81, 1.51], "F106": [9.99, 1.3, 0.79]}}, {"charge": "−1", "unpaired_electrons": 0, "lowest_of_the_charges_tried_at_fermi_levels": "above 0.99 eV", "formation_energy_in_hse06_ev": 0.26, "formation_energy_in_r2scan_ev": -0.91, "correction_included_in_hse06_ev": -0.05, "bonds_of_the_added_F": "Nb at 2.02, Nb at 2.17 Å", "unpaired_electrons_tried_in_either_method": [0], "starts": {"HSE06": 1, "r²SCAN": 14}, "largest_force_ev_per_angstrom": 0.037, "relaxed_positions_of_atoms_that_moved_over_0.15_angstrom": {"Nb3": [1.07, 2.39, 8.94], "Nb4": [9.1, 10.58, 0.29], "Nb6": [8.26, 1.29, 6.1], "Nb11": [9.09, 4.34, 4.64], "Nb15": [4.3, 2.47, 7.22], "Nb17": [7.17, 2.82, 9.42], "Nb21": [8.82, 1.74, 2.46], "Nb25": [9.23, 5.74, 8.07], "Nb27": [9.96, 7.49, 0.91], "Nb29": [5.73, 3.42, 0.97], "O31": [0.31, 2.62, 7.22], "O32": [9.21, 7.74, 11.06], "O38": [7.93, 11.05, 2.02], "O39": [10.46, 0.77, -1.38], "O48": [7.65, 6.64, 8.96], "O50": [2.71, 3.01, 7.85], "O51": [5.56, 2.04, 3.48], "O54": [4.16, 11.16, 11.94], "O58": [9.32, 3.46, 3.0], "O60": [9.94, 7.41, 2.93], "O62": [8.42, 4.18, 8.48], "O66": [7.33, 3.37, 5.1], "O67": [10.89, 4.67, 4.73], "O68": [11.37, 9.94, 11.78], "O69": [8.66, 8.97, 1.33], "O73": [7.84, 1.88, 7.77], "O81": [6.88, 4.57, 10.41], "O82": [9.03, 10.24, 10.15], "O83": [5.5, 2.22, 8.67], "O87": [0.58, 3.91, 9.98], "O88": [3.88, 3.06, 1.36], "O92": [5.6, 4.48, 2.8], "O96": [8.27, 1.13, 4.02], "O98": [5.32, 1.87, -0.19], "O99": [5.26, 3.93, 6.59], "O103": [7.95, 9.0, 3.97], "O105": [7.36, 2.82, 1.53], "F106": [9.97, 1.44, 0.82]}}], "notes_on_the_results": {"warnings": ["A later check found that this learned potential's quench tends to leave Nb₂O₅ too open. We haven't tested how that affects the defects."]}}